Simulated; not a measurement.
{"material": "Au₃Cu on β-Ga₂O₃(100)", "family": "contacts to zinc oxide and gallium oxide", "design": {"semiconductor": "beta-Ga2O3", "face": "(100)", "contact": "Au3Cu"}, "name": "Au₃Cu on β-Ga₂O₃(100)", "semiconductor": "beta-Ga2O3", "semiconductor_face": "(100)", "contact": "Au3Cu", "contact_structure": "relaxed from COD 1510492", "contact_space_group": "Pm-3m", "spin": "none, so any magnetic order is left out", "terminating_element": null, "segregated_element": null, "method": "Periodic cells of alternating semiconductor and contact, each with two interfaces and its own orientation of the contact, which takes the strain. The learned potential PET-MAD chose each cell's endings and arrangement. The DFT code then relaxed all but the semiconductor's middle in r²SCAN (PAW, 480 eV). A barrier joins r²SCAN's Fermi level to the bulk's HSE06 band edges through the electrostatic potential in that middle. It and the interface energy are means of the cell's two interfaces. The interface energy is against the bulk semiconductor and the strained contact, whose strain energy is the learned potential's, at the chemical potentials given, which are in the middle of any range that is left free, and against the pure element for any added atoms. That with no reservoir has each cell at the potentials that favour it least, of those that the two crystals allow. A relaxation has settled once its forces are under 0.12 eV/Å and the next step promises under 0.03 eV, or once they are under 0.35 eV/Å and two steps have gained under 0.03 eV.", "check_against_measurements": {"summary": "This method failed its comparison with measurements on such contacts. Against published electron barriers of 28 contacts on ZnO and β-Ga₂O₃, it was 0.57 eV off (root mean square), and 0.28 eV too low on average. The difference between two contacts was 0.75 eV off, which is worse than the 0.25 eV of predicting none, as it makes barriers vary with the metal far more than measured ones do. Compounds and interface energies are unchecked. That comparison came before the search was made to favour stoichiometric faces, and a rerun of most of its cases was still worse than predicting none. The calculated gaps of ZnO and β-Ga₂O₃ are only 2.50 and 4.19 eV, against a measured 3.35 (as quoted in Allen's thesis, University of Canterbury, 2008) and 4.88 (as quoted by Mock et al., Physical Review B 96, 245205, 2017), so hole barriers are probably too low. So these values are this method's, and aren't known to be a real contact's.", "properties": {}}, "notes": ["every interface is clean and at 0 K; the search lets the outer 3 to 4 Å of each crystal mix, which for a reactive metal can take up most or all of the contact, as that may be only 11 Å thick", "the search is short and can miss the lowest arrangement, and the barriers have no image lowering or band bending", "the k-mesh is shifted to leave out the zone's centre, so states at a band's very edge aren't sampled; a negative barrier means that the Fermi level lies in the band, and its size is rough", "in choosing the cells, any more or less O than a stoichiometric face has was priced at whichever end of the semiconductor's range of chemical potentials favours it least"], "caution": "Some of these results are doubtful; see the notes after them.", "electron_barrier_eV": 0.55, "hole_barrier_eV": 3.63, "hse06_band_gap_eV": 4.19, "interface_energy_J_per_m2": 1.39, "interface_energy_with_no_reservoir_J_per_m2": 1.39, "values_are": "means over the cells", "cells_without_a_result": 0, "barrier_standard_error_eV": 0.16, "barrier_standard_error_is": "from the 0.27 eV by which such a contact's cells usually scatter", "chemical_potentials_against_the_elements_eV": {"Ga": -2.61, "O": -1.74, "Au": -0.01, "Cu": -0.05}, "cells": [{"contact_face": "(110)", "contact_strains_percent": [2.4, 1.0], "area_angstrom2": 70.6, "formula": "Au39Cu13Ga64O96", "electron_barrier_eV": 0.48, "hole_barrier_eV": 3.71, "interface_energy_J_per_m2": 1.42, "k_mesh": [6, 2, 1], "largest_force_eV_per_angstrom": 0.107, "relaxation_settled": true, "thickest_mixed_layer_angstrom": 0.0, "contact_atoms": 52, "contact_atoms_over_3.6_angstrom_from_the_semiconductors": 37, "structure_from_the_learned_potential": {"lattice_angstrom": [[0.0, 5.808, 0.0], [-12.153, 0.0, 0.0], [-3.484, -1.462, 37.335]], "species": ["Cu", "Cu", "Cu", "Au", "Au", "Au", "Au", "Au", "Au", "Au", "Au", "Au", "Au", "Au", "Au", "Cu", "Cu", "O", "O", "O", "O", "O", "O", "O", "O", "Ga", "Ga", "Ga", "Ga", "Ga", "Ga", "Ga", "Ga", "O", "O", "O", "O", "O", "O", "O", "O", "Ga", "Ga", "Ga", "Ga", "Ga", "Ga", "Ga", "Ga", "O", "O", "O", "O", "O", "O", "O", "O", "O", "O", "O", "O", "O", "O", "O", "O", "Ga", "Ga", "Ga", "Ga", "Ga", "Ga", "Ga", "Ga", "O", "O", "O", "O", "O", "O", "O", "O", "Ga", "Ga", "Ga", "Ga", "Ga", "Ga", "Ga", "Ga", "O", "O", "O", "O", "O", "O", "O", "O", "O", "O", "O", "O", "O", "O", "O", "O", "Ga", "Ga", "Ga", "Ga", "Ga", "Ga", "Ga", "Ga", "O", "O", "O", "O", "O", "O", "O", "O", "Ga", "Ga", "Ga", "Ga", "Ga", "Ga", "Ga", "Ga", "O", "O", "O", "O", "O", "O", "O", "O", "O", "O", "O", "O", "O", "O", "O", "O", "Ga", "Ga", "Ga", "Ga", "Ga", "Ga", "Ga", "Ga", "O", "O", "O", "O", "O", "O", "O", "O", "Ga", "Ga", "Ga", "Ga", "Ga", "Ga", "Ga", "Ga", "O", "O", "O", "O", "O", "O", "O", "O", "Cu", "Cu", "Au", "Au", "Au", "Au", "Au", "Au", "Au", "Au", "Au", "Cu", "Au", "Au", "Au", "Cu", "Cu", "Au", "Au", "Au", "Au", "Au", "Au", "Cu", "Cu", "Cu", "Au", "Au", "Au", "Au", "Au", "Au", "Au", "Au", "Au"], "cartesian_positions_angstrom": [[-5.036, 4.341, -15.937], [-0.966, 4.342, -15.932], [-9.077, 4.338, -15.919], [-0.952, 1.439, -15.854], [-5.04, 1.439, -15.858], [-9.076, 1.436, -15.796], [-2.994, 5.823, -14.412], [-7.075, 5.835, -14.377], [-11.078, 5.833, -14.374], [-11.096, 2.811, -14.358], [-7.054, 2.811, -14.36], [-2.996, 2.839, -14.362], [-5.047, 4.353, -13.357], [-9.074, 4.302, -13.333], [-0.942, 4.349, -13.343], [-4.978, 1.414, -13.188], [-1.024, 1.415, -13.178], [-1.498, 1.622, -11.123], [-4.571, 1.623, -11.124], [-7.6, 1.69, -11.012], [-10.626, 1.687, -11.012], [-7.601, 4.232, -10.956], [-10.626, 4.23, -10.954], [-4.552, 4.172, -10.922], [-1.527, 4.173, -10.923], [-12.099, 2.95, -10.753], [-9.116, 2.936, -10.751], [-3.038, 2.911, -10.762], [-6.13, 2.95, -10.751], [-10.625, 0.07, -10.074], [-7.602, 0.073, -10.072], [-4.562, 0.035, -10.064], [-1.511, 0.035, -10.063], [-3.037, 0.088, -9.057], [0.001, 0.076, -9.043], [-6.074, 0.078, -9.044], [-9.114, 0.081, -9.03], [-0.006, 2.893, -8.868], [-3.038, 2.866, -8.884], [-9.114, 2.91, -8.856], [-6.07, 2.893, -8.868], [-10.634, 2.94, -7.818], [-1.52, 2.938, -7.821], [-7.594, 2.94, -7.817], [-4.555, 2.938, -7.82], [-9.115, 5.762, -7.056], [-12.151, 5.766, -7.053], [-6.078, 5.766, -7.053], [-3.038, 5.771, -7.05], [-1.526, 4.568, -7.022], [-4.549, 4.568, -7.022], [-10.639, 4.563, -7.0], [-7.589, 4.564, -7.001], [-10.638, 1.344, -6.889], [-1.523, 1.344, -6.893], [-7.589, 1.344, -6.889], [-4.552, 1.344, -6.893], [-3.038, 0.153, -5.067], [-0.006, 0.153, -5.067], [-9.114, 0.154, -5.068], [-6.07, 0.153, -5.068], [-3.038, 2.77, -4.931], [0.0, 2.77, -4.931], [-9.115, 2.77, -4.931], [-6.076, 2.77, -4.931], [-1.519, 1.561, -4.864], [-10.634, 1.561, -4.864], [-7.596, 1.561, -4.864], [-4.557, 1.561, -4.864], [-3.038, 4.38, -4.054], [0.0, 4.38, -4.054], [-9.115, 4.38, -4.054], [-6.076, 4.38, -4.054], [-1.519, 4.423, -3.02], [-10.634, 4.423, -3.02], [-7.596, 4.423, -3.02], [-4.557, 4.423, -3.02], [-1.519, 1.426, -2.931], [-10.634, 1.426, -2.931], [-7.596, 1.426, -2.931], [-4.557, 1.426, -2.931], [0.0, 1.469, -1.897], [-9.115, 1.469, -1.897], [-6.076, 1.469, -1.897], [-3.038, 1.469, -1.897], [-1.519, 4.288, -1.087], [-10.634, 4.288, -1.087], [-7.596, 4.288, -1.087], [-4.557, 4.288, -1.087], [0.0, 3.079, -1.02], [-9.115, 3.079, -1.02], [-6.076, 3.079, -1.02], [-3.038, 3.079, -1.02], [0.0, 5.69, -0.913], [-9.115, 5.69, -0.913], [-6.076, 5.69, -0.913], [-3.038, 5.69, -0.913], [-1.519, 4.504, 0.913], [-10.634, 4.504, 0.913], [-7.596, 4.504, 0.913], [-4.557, 4.504, 0.913], [-1.519, 1.308, 1.02], [-10.634, 1.308, 1.02], [-7.596, 1.308, 1.02], [-4.557, 1.308, 1.02], [0.0, 0.099, 1.087], [-9.115, 0.099, 1.087], [-6.076, 0.099, 1.087], [-3.038, 0.099, 1.087], [-1.519, 2.918, 1.897], [-10.634, 2.918, 1.897], [-7.596, 2.918, 1.897], [-4.557, 2.918, 1.897], [0.0, 2.961, 2.931], [-9.115, 2.961, 2.931], [-6.076, 2.961, 2.931], [-3.038, 2.961, 2.931], [0.0, 5.772, 3.02], [-9.115, 5.772, 3.02], [-6.076, 5.772, 3.02], [-3.038, 5.772, 3.02], [-10.634, 0.006, 4.054], [-7.596, 0.006, 4.054], [-4.557, 0.006, 4.054], [-1.519, 0.006, 4.054], [0.0, 2.826, 4.864], [-9.115, 2.826, 4.864], [-6.076, 2.826, 4.864], [-3.038, 2.826, 4.864], [-10.634, 1.616, 4.931], [-7.596, 1.616, 4.931], [-4.557, 1.616, 4.931], [-1.519, 1.616, 4.931], [-10.634, 4.231, 5.065], [-7.602, 4.232, 5.066], [-4.557, 4.231, 5.066], [-1.513, 4.232, 5.067], [-12.141, 3.042, 6.897], [-3.03, 3.044, 6.89], [-6.086, 3.043, 6.89], [-9.126, 3.045, 6.899], [-12.146, 5.631, 7.004], [-6.082, 5.63, 6.992], [-9.127, 5.632, 7.003], [-3.031, 5.63, 6.998], [-4.558, 4.434, 7.048], [-7.601, 4.435, 7.05], [-1.516, 4.431, 7.052], [-10.637, 4.429, 7.053], [-12.143, 1.446, 7.818], [-9.125, 1.448, 7.818], [-6.078, 1.445, 7.812], [-3.035, 1.446, 7.814], [-1.508, 1.487, 8.858], [-7.607, 1.459, 8.857], [-4.557, 1.472, 8.848], [-10.635, 1.475, 8.895], [-4.557, 4.316, 9.019], [-1.498, 4.32, 9.041], [-7.611, 4.33, 9.038], [-10.639, 4.34, 9.07], [-3.036, 4.325, 10.047], [-6.074, 4.347, 10.054], [-9.112, 4.339, 10.078], [-0.005, 4.388, 10.098], [-1.543, 1.431, 10.738], [-7.557, 1.457, 10.739], [-10.65, 1.442, 10.782], [-4.566, 1.452, 10.744], [-3.03, 0.159, 10.939], [-6.082, 0.177, 10.947], [-3.034, 2.699, 10.972], [-9.126, 2.681, 10.972], [-6.081, 2.719, 10.97], [-0.004, 0.222, 11.002], [-0.021, 2.767, 11.109], [-9.088, 0.131, 11.114], [-0.328, 2.901, 13.144], [-8.703, 5.762, 13.183], [-4.304, 5.777, 13.252], [-4.34, 2.883, 13.453], [-8.612, 2.893, 13.423], [-10.72, 1.39, 14.314], [-2.138, 1.433, 14.329], [-6.521, 1.392, 14.357], [-2.154, 4.318, 14.367], [-6.514, 4.359, 14.374], [-10.719, 4.36, 14.369], [-0.367, 2.879, 15.787], [-8.55, 5.791, 15.797], [-0.386, 5.794, 15.932], [-4.45, 5.787, 15.988], [-8.475, 2.888, 15.969], [-4.5, 2.883, 16.018], [-10.508, 1.444, 17.237], [-10.508, 4.338, 17.257], [-2.425, 1.447, 17.246], [-2.422, 4.328, 17.258], [-6.519, 1.428, 17.272], [-6.521, 4.342, 17.271], [-0.4, 5.793, 18.696], [-4.461, 5.792, 18.703], [-8.515, 5.794, 18.668], [-0.395, 2.88, 18.639], [-4.454, 2.882, 18.696], [-8.521, 2.88, 18.696], [-10.558, 4.337, 20.085], [-10.558, 1.424, 20.084], [-2.406, 4.335, 20.084], [-2.406, 1.426, 20.086], [-6.484, 4.345, 20.082], [-6.483, 1.431, 20.098]]}, "structure_relaxed_in_r2scan": {"lattice_angstrom": [[0.0, 5.808, 0.0], [-12.153, 0.0, 0.0], [-3.491, -1.457, 37.194]], "species": ["Cu", "Cu", "Cu", "Au", "Au", "Au", "Au", "Au", "Au", "Au", "Au", "Au", "Au", "Au", "Au", "Cu", "Cu", "O", "O", "O", "O", "O", "O", "O", "O", "Ga", "Ga", "Ga", "Ga", "Ga", "Ga", "Ga", "Ga", "O", "O", "O", "O", "O", "O", "O", "O", "Ga", "Ga", "Ga", "Ga", "Ga", "Ga", "Ga", "Ga", "O", "O", "O", "O", "O", "O", "O", "O", "O", "O", "O", "O", "O", "O", "O", "O", "Ga", "Ga", "Ga", "Ga", "Ga", "Ga", "Ga", "Ga", "O", "O", "O", "O", "O", "O", "O", "O", "Ga", "Ga", "Ga", "Ga", "Ga", "Ga", "Ga", "Ga", "O", "O", "O", "O", "O", "O", "O", "O", "O", "O", "O", "O", "O", "O", "O", "O", "Ga", "Ga", "Ga", "Ga", "Ga", "Ga", "Ga", "Ga", "O", "O", "O", "O", "O", "O", "O", "O", "Ga", "Ga", "Ga", "Ga", "Ga", "Ga", "Ga", "Ga", "O", "O", "O", "O", "O", "O", "O", "O", "O", "O", "O", "O", "O", "O", "O", "O", "Ga", "Ga", "Ga", "Ga", "Ga", "Ga", "Ga", "Ga", "O", "O", "O", "O", "O", "O", "O", "O", "Ga", "Ga", "Ga", "Ga", "Ga", "Ga", "Ga", "Ga", "O", "O", "O", "O", "O", "O", "O", "O", "Cu", "Cu", "Au", "Au", "Au", "Au", "Au", "Au", "Au", "Au", "Au", "Cu", "Au", "Au", "Au", "Cu", "Cu", "Au", "Au", "Au", "Au", "Au", "Au", "Cu", "Cu", "Cu", "Au", "Au", "Au", "Au", "Au", "Au", "Au", "Au", "Au"], "cartesian_positions_angstrom": [[-5.034, 4.344, -15.909], [-0.959, 4.347, -15.9], [-9.074, 4.343, -15.921], [-0.958, 1.436, -15.822], [-5.029, 1.436, -15.828], [-9.078, 1.436, -15.744], [-2.987, 5.826, -14.312], [-7.084, 5.83, -14.34], [-11.072, 5.824, -14.339], [-11.105, 2.785, -14.308], [-7.042, 2.786, -14.307], [-2.995, 2.817, -14.228], [-5.056, 4.354, -13.354], [-9.076, 4.266, -13.343], [-0.932, 4.341, -13.331], [-5.015, 1.388, -13.196], [-0.979, 1.394, -13.186], [-1.498, 1.628, -11.07], [-4.58, 1.626, -11.075], [-7.599, 1.692, -10.962], [-10.628, 1.692, -10.961], [-7.592, 4.234, -10.898], [-10.632, 4.233, -10.892], [-4.553, 4.175, -10.873], [-1.531, 4.178, -10.866], [-12.106, 2.957, -10.766], [-9.115, 2.946, -10.775], [-3.037, 2.916, -10.783], [-6.124, 2.953, -10.758], [-10.629, 0.075, -10.054], [-7.6, 0.075, -10.056], [-4.563, 0.04, -10.051], [-1.515, 0.043, -10.048], [-3.041, 0.08, -9.012], [-0.004, 0.077, -9.0], [-6.073, 0.076, -9.002], [-9.114, 0.082, -8.992], [-0.005, 2.897, -8.85], [-3.04, 2.866, -8.867], [-9.114, 2.918, -8.844], [-6.072, 2.897, -8.845], [-10.634, 2.943, -7.829], [-1.523, 2.94, -7.831], [-7.597, 2.943, -7.825], [-4.553, 2.94, -7.827], [-9.116, 5.759, -7.057], [-12.153, 5.76, -7.056], [-6.078, 5.76, -7.055], [-3.039, 5.765, -7.053], [-1.526, 4.556, -6.975], [-4.552, 4.557, -6.973], [-10.638, 4.556, -6.959], [-7.592, 4.556, -6.958], [-10.638, 1.347, -6.862], [-1.524, 1.346, -6.865], [-7.592, 1.346, -6.862], [-4.554, 1.345, -6.864], [-3.038, 0.162, -5.037], [-0.004, 0.161, -5.038], [-9.115, 0.162, -5.037], [-6.072, 0.161, -5.037], [-3.038, 2.77, -4.931], [0.0, 2.77, -4.931], [-9.115, 2.77, -4.931], [-6.076, 2.77, -4.931], [-1.519, 1.561, -4.864], [-10.634, 1.561, -4.864], [-7.596, 1.561, -4.864], [-4.557, 1.561, -4.864], [-3.038, 4.38, -4.054], [0.0, 4.38, -4.054], [-9.115, 4.38, -4.054], [-6.076, 4.38, -4.054], [-1.519, 4.423, -3.02], [-10.634, 4.423, -3.02], [-7.596, 4.423, -3.02], [-4.557, 4.423, -3.02], [-1.519, 1.426, -2.931], [-10.634, 1.426, -2.931], [-7.596, 1.426, -2.931], [-4.557, 1.426, -2.931], [0.0, 1.469, -1.897], [-9.115, 1.469, -1.897], [-6.076, 1.469, -1.897], [-3.038, 1.469, -1.897], [-1.519, 4.288, -1.087], [-10.634, 4.288, -1.087], [-7.596, 4.288, -1.087], [-4.557, 4.288, -1.087], [0.0, 3.079, -1.02], [-9.115, 3.079, -1.02], [-6.076, 3.079, -1.02], [-3.038, 3.079, -1.02], [0.0, 5.69, -0.913], [-9.115, 5.69, -0.913], [-6.076, 5.69, -0.913], [-3.038, 5.69, -0.913], [-1.519, 4.504, 0.913], [-10.634, 4.504, 0.913], [-7.596, 4.504, 0.913], [-4.557, 4.504, 0.913], [-1.519, 1.308, 1.02], [-10.634, 1.308, 1.02], [-7.596, 1.308, 1.02], [-4.557, 1.308, 1.02], [0.0, 0.099, 1.087], [-9.115, 0.099, 1.087], [-6.076, 0.099, 1.087], [-3.038, 0.099, 1.087], [-1.519, 2.918, 1.897], [-10.634, 2.918, 1.897], [-7.596, 2.918, 1.897], [-4.557, 2.918, 1.897], [0.0, 2.961, 2.931], [-9.115, 2.961, 2.931], [-6.076, 2.961, 2.931], [-3.038, 2.961, 2.931], [0.0, 5.772, 3.02], [-9.115, 5.772, 3.02], [-6.076, 5.772, 3.02], [-3.038, 5.772, 3.02], [-10.634, 0.006, 4.054], [-7.596, 0.006, 4.054], [-4.557, 0.006, 4.054], [-1.519, 0.006, 4.054], [0.0, 2.826, 4.864], [-9.115, 2.826, 4.864], [-6.076, 2.826, 4.864], [-3.038, 2.826, 4.864], [-10.634, 1.616, 4.931], [-7.596, 1.616, 4.931], [-4.557, 1.616, 4.931], [-1.519, 1.616, 4.931], [-10.634, 4.223, 5.034], [-7.6, 4.224, 5.038], [-4.556, 4.224, 5.037], [-1.515, 4.224, 5.038], [-12.14, 3.039, 6.869], [-3.031, 3.04, 6.868], [-6.083, 3.04, 6.865], [-9.126, 3.043, 6.872], [-12.146, 5.638, 6.956], [-6.079, 5.639, 6.95], [-9.126, 5.64, 6.96], [-3.03, 5.639, 6.961], [-4.556, 4.438, 7.053], [-7.598, 4.44, 7.054], [-1.514, 4.434, 7.056], [-10.636, 4.432, 7.058], [-12.143, 1.44, 7.824], [-9.128, 1.445, 7.825], [-6.076, 1.441, 7.826], [-3.036, 1.443, 7.834], [-1.503, 1.484, 8.846], [-7.608, 1.455, 8.837], [-4.558, 1.465, 8.845], [-10.636, 1.47, 8.879], [-4.558, 4.321, 8.987], [-1.492, 4.322, 9.003], [-7.61, 4.333, 8.999], [-10.64, 4.344, 9.029], [-3.034, 4.32, 10.031], [-6.076, 4.342, 10.044], [-9.112, 4.343, 10.063], [-0.002, 4.381, 10.087], [-1.543, 1.424, 10.758], [-7.559, 1.456, 10.748], [-10.64, 1.437, 10.802], [-4.564, 1.44, 10.782], [-3.02, 0.154, 10.886], [-6.094, 0.174, 10.896], [-3.024, 2.695, 10.918], [-9.123, 2.681, 10.913], [-6.083, 2.713, 10.918], [-0.001, 0.219, 10.96], [-0.012, 2.768, 11.076], [-9.092, 0.132, 11.07], [-0.305, 2.931, 13.137], [-8.673, 5.765, 13.206], [-4.296, 5.806, 13.278], [-4.324, 2.893, 13.458], [-8.628, 2.897, 13.421], [-10.722, 1.379, 14.233], [-2.105, 1.437, 14.231], [-6.526, 1.403, 14.288], [-2.138, 4.346, 14.287], [-6.516, 4.37, 14.3], [-10.704, 4.387, 14.314], [-0.359, 2.885, 15.719], [-8.536, 5.803, 15.786], [-0.387, 5.805, 15.872], [-4.477, 5.79, 15.996], [-8.465, 2.898, 15.954], [-4.549, 2.9, 16.012], [-10.515, 1.457, 17.168], [-10.514, 4.344, 17.192], [-2.431, 1.465, 17.158], [-2.425, 4.326, 17.176], [-6.53, 1.442, 17.22], [-6.536, 4.34, 17.22], [-0.418, 5.798, 18.619], [-4.461, 5.798, 18.661], [-8.522, 5.799, 18.604], [-0.401, 2.881, 18.537], [-4.462, 2.883, 18.637], [-8.527, 2.883, 18.639], [-10.575, 4.343, 19.993], [-10.575, 1.429, 20.0], [-2.403, 4.34, 19.985], [-2.402, 1.437, 19.997], [-6.488, 4.339, 20.028], [-6.486, 1.45, 20.059]]}}, {"contact_face": "(210)", "contact_strains_percent": [5.2, -6.7], "area_angstrom2": 70.6, "formula": "Au41Cu14Ga64O96", "electron_barrier_eV": 0.58, "hole_barrier_eV": 3.61, "interface_energy_J_per_m2": 1.36, "k_mesh": [4, 4, 1], "largest_force_eV_per_angstrom": 0.096, "relaxation_settled": true, "thickest_mixed_layer_angstrom": 0.0, "contact_atoms": 55, "contact_atoms_over_3.6_angstrom_from_the_semiconductors": 41, "structure_from_the_learned_potential": {"lattice_angstrom": [[6.077, 5.808, 0.0], [-6.077, 5.808, 0.0], [-0.168, 3.199, 37.878]], "species": ["Cu", "Au", "Au", "Cu", "Au", "Au", "Au", "Au", "Au", "Au", "Au", "Au", "Au", "Cu", "Cu", "O", "O", "O", "O", "O", "O", "O", "Ga", "O", "Ga", "Ga", "Ga", "Ga", "Ga", "Ga", "Ga", "O", "O", "O", "O", "O", "O", "O", "O", "Ga", "Ga", "Ga", "Ga", "Ga", "Ga", "Ga", "Ga", "O", "O", "O", "O", "O", "O", "O", "O", "O", "O", "O", "O", "O", "O", "O", "O", "Ga", "Ga", "Ga", "Ga", "Ga", "Ga", "Ga", "Ga", "O", "O", "O", "O", "O", "O", "O", "O", "Ga", "Ga", "Ga", "Ga", "Ga", "Ga", "Ga", "Ga", "O", "O", "O", "O", "O", "O", "O", "O", "O", "O", "O", "O", "O", "O", "O", "O", "Ga", "Ga", "Ga", "Ga", "Ga", "Ga", "Ga", "Ga", "O", "O", "O", "O", "O", "O", "O", "O", "Ga", "Ga", "Ga", "Ga", "Ga", "Ga", "Ga", "Ga", "O", "O", "O", "O", "O", "O", "O", "O", "O", "O", "O", "O", "O", "O", "O", "O", "Ga", "Ga", "Ga", "Ga", "Ga", "Ga", "Ga", "Ga", "O", "O", "O", "O", "O", "O", "O", "O", "Ga", "Ga", "Ga", "Ga", "Ga", "Ga", "Ga", "O", "Ga", "O", "O", "O", "O", "O", "O", "O", "Cu", "Cu", "Au", "Au", "Au", "Au", "Au", "Au", "Au", "Au", "Cu", "Cu", "Au", "Au", "Au", "Au", "Cu", "Cu", "Au", "Au", "Au", "Au", "Au", "Au", "Cu", "Cu", "Au", "Au", "Au", "Au", "Au", "Au", "Cu", "Cu", "Au", "Au", "Au", "Au", "Au", "Au"], "cartesian_positions_angstrom": [[-0.401, 2.376, -15.961], [1.139, 6.74, -15.651], [-1.948, 9.709, -15.619], [-3.467, 5.304, -15.557], [0.785, 9.34, -14.697], [-0.925, 5.09, -14.682], [3.878, 6.549, -14.593], [-3.727, 7.782, -14.62], [1.914, 4.684, -13.798], [-5.611, 6.003, -13.737], [-1.111, 7.632, -13.687], [-2.788, 3.307, -13.679], [-0.097, 2.808, -13.482], [1.496, 7.21, -13.119], [4.51, 4.388, -13.098], [1.495, 7.419, -11.097], [-1.528, 10.054, -11.072], [-1.528, 1.682, -10.985], [1.497, 9.985, -10.976], [1.535, 1.647, -10.978], [-1.526, 7.508, -10.967], [1.548, 4.189, -10.952], [-3.007, 2.988, -10.824], [-1.495, 4.243, -10.933], [0.005, 2.933, -10.762], [-0.001, 8.744, -10.736], [3.01, 2.897, -10.705], [-4.561, 5.824, -10.069], [4.555, 5.877, -10.067], [1.526, 5.822, -10.057], [-1.514, 5.867, -10.036], [-0.008, 0.024, -9.039], [3.043, 5.857, -9.034], [-3.046, 5.873, -9.027], [0.018, 5.901, -9.023], [3.022, 8.699, -8.905], [0.008, 2.901, -8.862], [-0.005, 8.721, -8.858], [3.051, 2.927, -8.83], [-1.533, 2.936, -7.852], [1.529, 8.748, -7.826], [1.514, 2.94, -7.804], [-1.51, 8.751, -7.786], [-0.0, 11.572, -7.052], [-3.041, 5.755, -7.051], [3.04, 5.765, -7.047], [0.001, 5.757, -7.047], [-1.521, 4.555, -7.013], [-4.559, 4.556, -6.992], [1.521, 4.563, -6.984], [4.561, 4.564, -6.969], [4.553, 7.155, -6.898], [1.524, 7.155, -6.888], [-4.56, 7.147, -6.886], [-1.515, 7.145, -6.882], [-3.036, 5.961, -5.063], [0.0, 0.157, -5.061], [-0.001, 5.962, -5.062], [3.039, 5.965, -5.058], [-3.038, 8.578, -4.931], [0.0, 2.77, -4.931], [0.0, 8.578, -4.931], [3.038, 8.578, -4.931], [-1.519, 7.369, -4.864], [1.519, 1.561, -4.864], [1.519, 7.369, -4.864], [-1.519, 1.561, -4.864], [-3.038, 4.38, -4.054], [0.0, 10.188, -4.054], [0.0, 4.38, -4.054], [3.038, 4.38, -4.054], [-1.519, 4.423, -3.02], [-4.557, 4.423, -3.02], [1.519, 4.423, -3.02], [4.557, 4.423, -3.02], [-1.519, 7.234, -2.931], [-4.557, 7.234, -2.931], [1.519, 7.234, -2.931], [4.557, 7.234, -2.931], [0.0, 7.276, -1.897], [-3.038, 7.276, -1.897], [3.038, 7.276, -1.897], [0.0, 1.469, -1.897], [-1.519, 4.288, -1.087], [1.519, 10.096, -1.087], [1.519, 4.288, -1.087], [-1.519, 10.096, -1.087], [0.0, 3.079, -1.02], [-3.038, 3.079, -1.02], [3.038, 3.079, -1.02], [0.0, 8.886, -1.02], [0.0, 5.69, -0.913], [-3.038, 5.69, -0.913], [3.038, 5.69, -0.913], [0.0, 11.498, -0.913], [-1.519, 4.504, 0.913], [-4.557, 4.504, 0.913], [1.519, 4.504, 0.913], [4.557, 4.504, 0.913], [-1.519, 7.116, 1.02], [-4.557, 7.116, 1.02], [1.519, 7.116, 1.02], [4.557, 7.116, 1.02], [0.0, 5.907, 1.087], [-3.038, 5.907, 1.087], [3.038, 5.907, 1.087], [0.0, 0.099, 1.087], [-1.519, 2.918, 1.897], [1.519, 8.726, 1.897], [1.519, 2.918, 1.897], [-1.519, 8.726, 1.897], [0.0, 2.961, 2.931], [-3.038, 2.961, 2.931], [3.038, 2.961, 2.931], [0.0, 8.769, 2.931], [0.0, 5.772, 3.02], [-3.038, 5.772, 3.02], [3.038, 5.772, 3.02], [0.0, 11.58, 3.02], [1.519, 5.814, 4.054], [-1.519, 5.814, 4.054], [4.557, 5.814, 4.054], [-4.557, 5.814, 4.054], [0.0, 2.826, 4.864], [3.038, 8.634, 4.864], [-3.038, 8.634, 4.864], [0.0, 8.634, 4.864], [1.519, 1.616, 4.931], [-1.519, 1.616, 4.931], [-1.519, 7.424, 4.931], [1.519, 7.424, 4.931], [1.52, 4.23, 5.062], [-1.519, 4.229, 5.062], [-1.518, 10.042, 5.063], [1.518, 10.041, 5.064], [-0.004, 8.856, 6.884], [3.037, 3.043, 6.887], [-3.032, 3.044, 6.891], [0.002, 3.041, 6.898], [-0.004, 5.63, 6.973], [3.037, 5.631, 6.998], [-3.034, 5.633, 6.992], [-0.001, 11.447, 7.016], [-4.557, 4.438, 7.047], [4.555, 4.438, 7.048], [1.515, 4.431, 7.051], [-1.517, 4.427, 7.054], [-0.008, 7.252, 7.789], [3.046, 7.255, 7.819], [-3.04, 7.254, 7.811], [0.006, 1.453, 7.85], [1.504, 7.262, 8.835], [-1.516, 7.274, 8.859], [4.554, 7.295, 8.88], [-4.536, 7.309, 8.882], [1.528, 10.125, 9.017], [-1.535, 10.097, 9.028], [1.51, 4.328, 9.042], [-1.503, 4.362, 9.049], [0.001, 10.131, 10.036], [3.032, 4.364, 10.062], [-3.037, 4.37, 10.062], [0.005, 4.321, 10.091], [1.541, 7.288, 10.712], [-1.52, 7.256, 10.737], [4.552, 7.253, 10.787], [0.007, 0.143, 10.93], [-4.582, 7.223, 10.782], [3.0, 6.0, 10.944], [-0.002, 8.482, 10.952], [3.013, 8.551, 10.982], [-3.027, 6.022, 10.969], [0.027, 2.702, 11.0], [0.004, 5.946, 11.107], [-3.012, 8.579, 11.119], [-2.924, 8.824, 13.151], [0.088, 5.856, 13.156], [-4.381, 4.323, 13.223], [-1.382, 1.434, 13.413], [-4.785, 6.946, 13.889], [2.699, 5.567, 13.852], [-0.282, 8.46, 13.859], [-1.771, 4.055, 14.066], [-2.15, 6.676, 14.625], [0.904, 3.712, 14.626], [-0.575, 10.953, 14.819], [2.383, 8.082, 14.838], [3.557, 3.451, 15.715], [0.49, 6.296, 15.721], [-3.973, 4.955, 15.875], [-0.874, 2.07, 15.994], [-1.371, 4.612, 16.731], [1.717, 1.688, 16.71], [0.182, 8.916, 16.674], [3.192, 6.048, 16.678], [-1.756, 7.18, 17.543], [1.3, 4.226, 17.554], [2.83, 8.615, 17.664], [5.855, 5.692, 17.624], [0.931, 6.844, 18.436], [3.946, 3.947, 18.474], [-3.619, 5.412, 18.577], [-0.566, 2.478, 18.659], [0.53, 9.483, 19.459], [3.603, 6.518, 19.478], [-0.939, 5.109, 19.365], [2.102, 2.197, 19.473], [-2.814, 3.361, 20.423], [0.195, 0.409, 20.419], [-1.34, 7.688, 20.353], [1.687, 4.763, 20.379], [-3.227, 5.932, 21.33], [-0.179, 2.995, 21.343], [1.344, 7.375, 21.144], [4.334, 4.464, 21.271]]}, "structure_relaxed_in_r2scan": {"lattice_angstrom": [[6.077, 5.808, 0.0], [-6.077, 5.808, 0.0], [-0.191, 3.215, 37.813]], "species": ["Cu", "Au", "Au", "Cu", "Au", "Au", "Au", "Au", "Au", "Au", "Au", "Au", "Au", "Cu", "Cu", "O", "O", "O", "O", "O", "O", "O", "Ga", "O", "Ga", "Ga", "Ga", "Ga", "Ga", "Ga", "Ga", "O", "O", "O", "O", "O", "O", "O", "O", "Ga", "Ga", "Ga", "Ga", "Ga", "Ga", "Ga", "Ga", "O", "O", "O", "O", "O", "O", "O", "O", "O", "O", "O", "O", "O", "O", "O", "O", "Ga", "Ga", "Ga", "Ga", "Ga", "Ga", "Ga", "Ga", "O", "O", "O", "O", "O", "O", "O", "O", "Ga", "Ga", "Ga", "Ga", "Ga", "Ga", "Ga", "Ga", "O", "O", "O", "O", "O", "O", "O", "O", "O", "O", "O", "O", "O", "O", "O", "O", "Ga", "Ga", "Ga", "Ga", "Ga", "Ga", "Ga", "Ga", "O", "O", "O", "O", "O", "O", "O", "O", "Ga", "Ga", "Ga", "Ga", "Ga", "Ga", "Ga", "Ga", "O", "O", "O", "O", "O", "O", "O", "O", "O", "O", "O", "O", "O", "O", "O", "O", "Ga", "Ga", "Ga", "Ga", "Ga", "Ga", "Ga", "Ga", "O", "O", "O", "O", "O", "O", "O", "O", "Ga", "Ga", "Ga", "Ga", "Ga", "Ga", "Ga", "O", "Ga", "O", "O", "O", "O", "O", "O", "O", "Cu", "Cu", "Au", "Au", "Au", "Au", "Au", "Au", "Au", "Au", "Cu", "Cu", "Au", "Au", "Au", "Au", "Cu", "Cu", "Au", "Au", "Au", "Au", "Au", "Au", "Cu", "Cu", "Au", "Au", "Au", "Au", "Au", "Au", "Cu", "Cu", "Au", "Au", "Au", "Au", "Au", "Au"], "cartesian_positions_angstrom": [[-0.379, 2.384, -15.924], [1.154, 6.737, -15.632], [-1.956, 9.715, -15.582], [-3.463, 5.32, -15.478], [0.773, 9.337, -14.652], [-0.91, 5.07, -14.679], [3.889, 6.572, -14.551], [-3.74, 7.816, -14.581], [1.908, 4.686, -13.764], [-5.603, 6.012, -13.717], [-1.124, 7.613, -13.669], [-2.802, 3.344, -13.599], [-0.112, 2.808, -13.421], [1.507, 7.218, -13.119], [4.524, 4.383, -13.097], [1.473, 7.408, -11.078], [-1.525, 10.052, -11.042], [-1.538, 1.675, -10.931], [1.479, 9.979, -10.916], [1.549, 1.641, -10.926], [-1.526, 7.508, -10.918], [1.566, 4.187, -10.904], [-3.007, 2.987, -10.847], [-1.496, 4.242, -10.884], [0.008, 2.929, -10.783], [-0.003, 8.739, -10.724], [3.011, 2.894, -10.695], [-4.563, 5.82, -10.046], [4.551, 5.87, -10.052], [1.523, 5.823, -10.045], [-1.517, 5.862, -10.02], [-0.013, 0.02, -9.003], [3.039, 5.853, -9.0], [-3.047, 5.867, -8.988], [0.017, 5.896, -8.99], [3.016, 8.697, -8.897], [0.011, 2.902, -8.856], [-0.008, 8.719, -8.834], [3.057, 2.929, -8.806], [-1.534, 2.933, -7.871], [1.531, 8.748, -7.828], [1.512, 2.94, -7.81], [-1.509, 8.75, -7.774], [-0.001, 11.568, -7.047], [-3.04, 5.745, -7.045], [3.039, 5.761, -7.044], [0.001, 5.747, -7.043], [-1.521, 4.541, -6.987], [-4.559, 4.548, -6.959], [1.52, 4.554, -6.953], [4.56, 4.558, -6.933], [4.554, 7.156, -6.879], [1.523, 7.154, -6.867], [-4.561, 7.147, -6.866], [-1.515, 7.141, -6.858], [-3.037, 5.967, -5.041], [-0.0, 0.164, -5.038], [-0.001, 5.968, -5.039], [3.038, 5.972, -5.036], [-3.038, 8.578, -4.931], [0.0, 2.77, -4.931], [0.0, 8.578, -4.931], [3.038, 8.578, -4.931], [-1.519, 7.369, -4.864], [1.519, 1.561, -4.864], [1.519, 7.369, -4.864], [-1.519, 1.561, -4.864], [-3.038, 4.38, -4.054], [0.0, 10.188, -4.054], [0.0, 4.38, -4.054], [3.038, 4.38, -4.054], [-1.519, 4.423, -3.02], [-4.557, 4.423, -3.02], [1.519, 4.423, -3.02], [4.557, 4.423, -3.02], [-1.519, 7.234, -2.931], [-4.557, 7.234, -2.931], [1.519, 7.234, -2.931], [4.557, 7.234, -2.931], [0.0, 7.276, -1.897], [-3.038, 7.276, -1.897], [3.038, 7.276, -1.897], [0.0, 1.469, -1.897], [-1.519, 4.288, -1.087], [1.519, 10.096, -1.087], [1.519, 4.288, -1.087], [-1.519, 10.096, -1.087], [0.0, 3.079, -1.02], [-3.038, 3.079, -1.02], [3.038, 3.079, -1.02], [0.0, 8.886, -1.02], [0.0, 5.69, -0.913], [-3.038, 5.69, -0.913], [3.038, 5.69, -0.913], [0.0, 11.498, -0.913], [-1.519, 4.504, 0.913], [-4.557, 4.504, 0.913], [1.519, 4.504, 0.913], [4.557, 4.504, 0.913], [-1.519, 7.116, 1.02], [-4.557, 7.116, 1.02], [1.519, 7.116, 1.02], [4.557, 7.116, 1.02], [0.0, 5.907, 1.087], [-3.038, 5.907, 1.087], [3.038, 5.907, 1.087], [0.0, 0.099, 1.087], [-1.519, 2.918, 1.897], [1.519, 8.726, 1.897], [1.519, 2.918, 1.897], [-1.519, 8.726, 1.897], [0.0, 2.961, 2.931], [-3.038, 2.961, 2.931], [3.038, 2.961, 2.931], [0.0, 8.769, 2.931], [0.0, 5.772, 3.02], [-3.038, 5.772, 3.02], [3.038, 5.772, 3.02], [0.0, 11.58, 3.02], [1.519, 5.814, 4.054], [-1.519, 5.814, 4.054], [4.557, 5.814, 4.054], [-4.557, 5.814, 4.054], [0.0, 2.826, 4.864], [3.038, 8.634, 4.864], [-3.038, 8.634, 4.864], [0.0, 8.634, 4.864], [1.519, 1.616, 4.931], [-1.519, 1.616, 4.931], [-1.519, 7.424, 4.931], [1.519, 7.424, 4.931], [1.518, 4.224, 5.04], [-1.519, 4.222, 5.037], [-1.519, 10.036, 5.041], [1.517, 10.035, 5.042], [-0.005, 8.86, 6.857], [3.036, 3.043, 6.863], [-3.03, 3.042, 6.869], [-0.001, 3.037, 6.879], [-0.004, 5.634, 6.934], [3.038, 5.64, 6.961], [-3.034, 5.639, 6.951], [-0.002, 11.46, 6.988], [-4.557, 4.446, 7.043], [4.556, 4.445, 7.047], [1.517, 4.435, 7.048], [-1.517, 4.428, 7.052], [-0.011, 7.251, 7.774], [3.051, 7.252, 7.825], [-3.045, 7.25, 7.807], [0.0, 1.453, 7.87], [1.498, 7.26, 8.805], [-1.516, 7.275, 8.828], [4.547, 7.295, 8.882], [-4.534, 7.308, 8.869], [1.53, 10.132, 8.981], [-1.536, 10.106, 8.999], [1.512, 4.335, 9.004], [-1.506, 4.364, 9.016], [0.004, 10.136, 10.021], [3.029, 4.362, 10.048], [-3.04, 4.371, 10.048], [0.007, 4.322, 10.07], [1.538, 7.29, 10.693], [-1.52, 7.257, 10.721], [4.551, 7.252, 10.826], [0.013, 0.145, 10.884], [-4.581, 7.221, 10.794], [2.975, 6.0, 10.896], [-0.004, 8.479, 10.894], [2.992, 8.558, 10.95], [-3.014, 6.03, 10.912], [0.04, 2.709, 10.951], [-0.005, 5.944, 11.069], [-3.003, 8.585, 11.089], [-2.929, 8.808, 13.149], [0.068, 5.835, 13.141], [-4.385, 4.297, 13.276], [-1.381, 1.44, 13.399], [-4.77, 6.934, 13.807], [2.704, 5.566, 13.809], [-0.318, 8.439, 13.784], [-1.762, 4.055, 14.072], [-2.156, 6.67, 14.645], [0.92, 3.696, 14.584], [-0.546, 10.945, 14.79], [2.409, 8.066, 14.866], [3.582, 3.468, 15.692], [0.506, 6.283, 15.67], [-3.945, 4.976, 15.895], [-0.841, 2.072, 15.969], [-1.356, 4.622, 16.714], [1.736, 1.696, 16.704], [0.224, 8.903, 16.596], [3.202, 6.064, 16.652], [-1.757, 7.194, 17.519], [1.309, 4.23, 17.541], [2.85, 8.623, 17.672], [5.856, 5.681, 17.57], [0.929, 6.848, 18.359], [3.938, 3.953, 18.446], [-3.615, 5.422, 18.613], [-0.55, 2.472, 18.654], [0.506, 9.495, 19.407], [3.618, 6.515, 19.463], [-0.914, 5.129, 19.324], [2.115, 2.224, 19.471], [-2.782, 3.404, 20.406], [0.206, 0.414, 20.376], [-1.331, 7.688, 20.327], [1.685, 4.776, 20.394], [-3.23, 5.98, 21.36], [-0.19, 3.006, 21.34], [1.354, 7.404, 21.067], [4.326, 4.472, 21.245]]}}, {"contact_face": "(210)", "contact_strains_percent": [5.2, -6.7], "area_angstrom2": 70.6, "formula": "Au46Cu16Ga64O96", "electron_barrier_eV": 0.61, "hole_barrier_eV": 3.58, "interface_energy_J_per_m2": 1.37, "k_mesh": [4, 4, 1], "largest_force_eV_per_angstrom": 0.069, "relaxation_settled": true, "thickest_mixed_layer_angstrom": 0.0, "contact_atoms": 62, "contact_atoms_over_3.6_angstrom_from_the_semiconductors": 46, "structure_from_the_learned_potential": {"lattice_angstrom": [[6.077, 5.808, 0.0], [-6.077, 5.808, 0.0], [-1.431, -2.286, 39.74]], "species": ["Cu", "Au", "Cu", "Au", "Au", "Au", "Au", "Au", "Cu", "Cu", "Au", "Au", "Au", "Au", "Au", "Au", "Cu", "O", "O", "O", "O", "O", "O", "O", "O", "Ga", "Ga", "Ga", "Ga", "Ga", "Ga", "Ga", "Ga", "O", "O", "O", "O", "O", "O", "O", "O", "Ga", "Ga", "Ga", "Ga", "Ga", "Ga", "Ga", "Ga", "O", "O", "O", "O", "O", "O", "O", "O", "O", "O", "O", "O", "O", "O", "O", "O", "Ga", "Ga", "Ga", "Ga", "Ga", "Ga", "Ga", "Ga", "O", "O", "O", "O", "O", "O", "O", "O", "Ga", "Ga", "Ga", "Ga", "Ga", "Ga", "Ga", "Ga", "O", "O", "O", "O", "O", "O", "O", "O", "O", "O", "O", "O", "O", "O", "O", "O", "Ga", "Ga", "Ga", "Ga", "Ga", "Ga", "Ga", "Ga", "O", "O", "O", "O", "O", "O", "O", "O", "Ga", "Ga", "Ga", "Ga", "Ga", "Ga", "Ga", "Ga", "O", "O", "O", "O", "O", "O", "O", "O", "O", "O", "O", "O", "O", "O", "O", "O", "Ga", "Ga", "Ga", "Ga", "Ga", "Ga", "Ga", "Ga", "O", "O", "O", "O", "O", "O", "O", "O", "Ga", "Ga", "Ga", "Ga", "Ga", "Ga", "Ga", "Ga", "O", "O", "O", "O", "O", "O", "O", "O", "Cu", "Au", "Au", "Au", "Au", "Au", "Au", "Cu", "Cu", "Au", "Au", "Au", "Au", "Au", "Cu", "Au", "Cu", "Au", "Au", "Au", "Au", "Cu", "Cu", "Au", "Au", "Au", "Au", "Au", "Au", "Cu", "Cu", "Au", "Au", "Au", "Au", "Au", "Au", "Cu", "Cu", "Au", "Au", "Au", "Au", "Au", "Au"], "cartesian_positions_angstrom": [[1.436, 1.642, -16.166], [-3.077, 3.124, -16.304], [4.544, 4.641, -16.189], [-0.033, 6.001, -16.284], [-1.987, 7.79, -15.359], [2.622, 6.347, -15.194], [-0.419, 3.421, -15.214], [-4.934, 4.765, -15.063], [-2.301, 5.254, -14.46], [0.65, 8.048, -14.385], [-0.84, 0.893, -14.224], [2.206, 3.798, -14.218], [-4.206, 6.958, -13.616], [-1.159, 9.859, -13.644], [-2.931, 2.852, -13.583], [0.206, 5.616, -13.524], [-1.642, 7.32, -12.94], [1.489, 7.488, -11.014], [1.527, 1.686, -11.013], [-1.486, 1.668, -11.017], [-1.53, 7.461, -10.995], [1.51, 10.037, -10.987], [-1.491, 4.208, -10.985], [1.501, 4.216, -10.977], [-1.523, 10.001, -10.963], [-3.036, 2.94, -10.835], [0.035, 8.783, -10.718], [-0.008, 2.939, -10.723], [3.002, 2.987, -10.705], [-4.553, 5.857, -10.077], [1.514, 5.868, -10.08], [4.564, 5.864, -10.075], [-1.513, 5.807, -10.037], [3.038, 5.858, -9.048], [-3.041, 5.883, -9.032], [0.005, 0.057, -9.038], [0.007, 5.877, -9.023], [-3.037, 2.909, -8.905], [-0.006, 8.713, -8.843], [0.006, 2.907, -8.839], [3.037, 2.906, -8.833], [1.538, 8.748, -7.834], [-1.535, 2.938, -7.831], [-1.517, 8.752, -7.791], [1.516, 2.945, -7.788], [3.039, 5.77, -7.058], [0.002, 11.568, -7.056], [-3.04, 5.759, -7.05], [0.001, 5.762, -7.048], [-1.522, 4.559, -7.001], [-4.553, 4.556, -6.996], [4.557, 4.568, -6.981], [1.522, 4.567, -6.975], [1.526, 7.156, -6.891], [4.553, 7.154, -6.892], [-1.52, 7.148, -6.88], [-4.557, 7.147, -6.88], [-3.037, 5.962, -5.06], [0.0, 0.155, -5.063], [0.0, 5.964, -5.061], [3.039, 5.966, -5.059], [-3.038, 8.578, -4.931], [0.0, 2.77, -4.931], [0.0, 8.578, -4.931], [3.038, 8.578, -4.931], [-1.519, 7.369, -4.864], [1.519, 1.561, -4.864], [1.519, 7.369, -4.864], [-1.519, 1.561, -4.864], [-3.038, 4.38, -4.054], [0.0, 10.188, -4.054], [0.0, 4.38, -4.054], [3.038, 4.38, -4.054], [-1.519, 4.423, -3.02], [-4.557, 4.423, -3.02], [1.519, 4.423, -3.02], [4.557, 4.423, -3.02], [-1.519, 7.234, -2.931], [-4.557, 7.234, -2.931], [1.519, 7.234, -2.931], [4.557, 7.234, -2.931], [0.0, 7.276, -1.897], [-3.038, 7.276, -1.897], [3.038, 7.276, -1.897], [0.0, 1.469, -1.897], [-1.519, 4.288, -1.087], [1.519, 10.096, -1.087], [1.519, 4.288, -1.087], [-1.519, 10.096, -1.087], [0.0, 3.079, -1.02], [-3.038, 3.079, -1.02], [3.038, 3.079, -1.02], [0.0, 8.886, -1.02], [0.0, 5.69, -0.913], [-3.038, 5.69, -0.913], [3.038, 5.69, -0.913], [0.0, 11.498, -0.913], [-1.519, 4.504, 0.913], [-4.557, 4.504, 0.913], [1.519, 4.504, 0.913], [4.557, 4.504, 0.913], [-1.519, 7.116, 1.02], [-4.557, 7.116, 1.02], [1.519, 7.116, 1.02], [4.557, 7.116, 1.02], [0.0, 5.907, 1.087], [-3.038, 5.907, 1.087], [3.038, 5.907, 1.087], [0.0, 0.099, 1.087], [-1.519, 2.918, 1.897], [1.519, 8.726, 1.897], [1.519, 2.918, 1.897], [-1.519, 8.726, 1.897], [0.0, 2.961, 2.931], [-3.038, 2.961, 2.931], [3.038, 2.961, 2.931], [0.0, 8.769, 2.931], [0.0, 5.772, 3.02], [-3.038, 5.772, 3.02], [3.038, 5.772, 3.02], [0.0, 11.58, 3.02], [1.519, 5.814, 4.054], [-1.519, 5.814, 4.054], [4.557, 5.814, 4.054], [-4.557, 5.814, 4.054], [0.0, 2.826, 4.864], [3.038, 8.634, 4.864], [-3.038, 8.634, 4.864], [0.0, 8.634, 4.864], [1.519, 1.616, 4.931], [-1.519, 1.616, 4.931], [-1.519, 7.424, 4.931], [1.519, 7.424, 4.931], [1.519, 4.229, 5.06], [-1.519, 4.231, 5.063], [-1.519, 10.039, 5.062], [1.519, 10.04, 5.061], [-3.038, 3.046, 6.882], [0.001, 8.852, 6.882], [0.005, 3.04, 6.892], [3.033, 3.038, 6.892], [3.035, 5.626, 6.979], [0.0, 5.626, 6.985], [0.003, 11.442, 7.004], [-3.042, 5.637, 6.998], [4.556, 4.433, 7.048], [-4.556, 4.435, 7.05], [-1.522, 4.434, 7.056], [1.518, 4.424, 7.058], [3.043, 7.25, 7.79], [-0.0, 7.251, 7.794], [0.017, 1.449, 7.832], [-3.054, 7.255, 7.834], [4.552, 7.285, 8.841], [1.522, 7.286, 8.835], [-1.512, 7.287, 8.845], [-4.558, 7.283, 8.903], [-1.525, 10.121, 9.024], [-1.523, 4.326, 9.039], [1.522, 10.118, 9.032], [1.52, 4.333, 9.049], [-0.004, 10.197, 10.038], [-0.005, 4.328, 10.077], [3.045, 4.326, 10.082], [-3.041, 4.339, 10.078], [1.553, 7.208, 10.708], [4.563, 7.255, 10.725], [-1.554, 7.22, 10.72], [-4.561, 7.255, 10.831], [0.004, 5.998, 10.966], [3.056, 5.977, 10.978], [-0.028, 0.179, 10.988], [-3.028, 5.967, 10.987], [0.012, 8.542, 10.995], [-3.009, 8.512, 11.013], [3.029, 8.509, 11.013], [-0.033, 2.716, 11.018], [0.117, 8.69, 12.939], [4.35, 4.594, 13.515], [1.408, 1.547, 13.583], [-0.361, 6.156, 13.638], [2.681, 9.062, 13.606], [2.35, 6.413, 14.211], [-0.684, 3.508, 14.223], [-2.172, 7.972, 14.386], [0.775, 10.764, 14.463], [-2.663, 5.444, 15.058], [1.93, 3.865, 15.186], [4.97, 6.789, 15.209], [0.47, 8.224, 15.359], [-1.489, 10.014, 16.277], [0.01, 5.578, 16.19], [-4.52, 7.085, 16.302], [3.12, 8.579, 16.159], [-0.352, 3.026, 17.086], [2.654, 5.96, 17.057], [1.188, 10.291, 17.184], [-1.848, 7.389, 17.116], [5.347, 6.248, 18.046], [2.333, 3.369, 18.02], [-2.23, 4.806, 17.954], [0.783, 7.689, 18.06], [-4.104, 6.564, 18.983], [-1.101, 9.456, 19.002], [3.461, 8.019, 18.894], [0.424, 5.077, 18.926], [1.561, 9.774, 19.868], [-1.478, 6.87, 19.868], [0.04, 2.486, 19.88], [3.084, 5.439, 19.856], [-1.851, 4.28, 20.732], [1.152, 7.17, 20.755], [5.739, 5.715, 20.841], [2.699, 2.85, 20.81], [3.851, 7.488, 21.688], [0.79, 4.56, 21.716], [-3.736, 6.043, 21.681], [-0.723, 8.927, 21.782], [0.471, 1.967, 22.675], [3.478, 4.9, 22.649], [1.934, 9.25, 22.552], [-1.104, 6.345, 22.621]]}, "structure_relaxed_in_r2scan": {"lattice_angstrom": [[6.077, 5.808, 0.0], [-6.077, 5.808, 0.0], [-1.522, -2.283, 39.753]], "species": ["Cu", "Au", "Cu", "Au", "Au", "Au", "Au", "Au", "Cu", "Cu", "Au", "Au", "Au", "Au", "Au", "Au", "Cu", "O", "O", "O", "O", "O", "O", "O", "O", "Ga", "Ga", "Ga", "Ga", "Ga", "Ga", "Ga", "Ga", "O", "O", "O", "O", "O", "O", "O", "O", "Ga", "Ga", "Ga", "Ga", "Ga", "Ga", "Ga", "Ga", "O", "O", "O", "O", "O", "O", "O", "O", "O", "O", "O", "O", "O", "O", "O", "O", "Ga", "Ga", "Ga", "Ga", "Ga", "Ga", "Ga", "Ga", "O", "O", "O", "O", "O", "O", "O", "O", "Ga", "Ga", "Ga", "Ga", "Ga", "Ga", "Ga", "Ga", "O", "O", "O", "O", "O", "O", "O", "O", "O", "O", "O", "O", "O", "O", "O", "O", "Ga", "Ga", "Ga", "Ga", "Ga", "Ga", "Ga", "Ga", "O", "O", "O", "O", "O", "O", "O", "O", "Ga", "Ga", "Ga", "Ga", "Ga", "Ga", "Ga", "Ga", "O", "O", "O", "O", "O", "O", "O", "O", "O", "O", "O", "O", "O", "O", "O", "O", "Ga", "Ga", "Ga", "Ga", "Ga", "Ga", "Ga", "Ga", "O", "O", "O", "O", "O", "O", "O", "O", "Ga", "Ga", "Ga", "Ga", "Ga", "Ga", "Ga", "Ga", "O", "O", "O", "O", "O", "O", "O", "O", "Cu", "Au", "Au", "Au", "Au", "Au", "Au", "Cu", "Cu", "Au", "Au", "Au", "Au", "Au", "Cu", "Au", "Cu", "Au", "Au", "Au", "Au", "Cu", "Cu", "Au", "Au", "Au", "Au", "Au", "Au", "Cu", "Cu", "Au", "Au", "Au", "Au", "Au", "Au", "Cu", "Cu", "Au", "Au", "Au", "Au", "Au", "Au"], "cartesian_positions_angstrom": [[1.456, 1.598, -16.175], [-3.019, 3.121, -16.296], [4.608, 4.644, -16.24], [-0.008, 5.972, -16.291], [-1.982, 7.773, -15.371], [2.661, 6.32, -15.189], [-0.372, 3.393, -15.204], [-4.902, 4.733, -15.047], [-2.275, 5.226, -14.442], [0.668, 8.025, -14.358], [-0.812, 0.868, -14.208], [2.222, 3.772, -14.175], [-4.179, 6.939, -13.625], [-1.155, 9.845, -13.684], [-2.921, 2.83, -13.56], [0.231, 5.606, -13.54], [-1.608, 7.303, -12.956], [1.471, 7.492, -10.97], [1.526, 1.689, -10.963], [-1.475, 1.668, -10.97], [-1.544, 7.462, -10.98], [1.494, 10.042, -10.942], [-1.482, 4.212, -10.949], [1.504, 4.216, -10.935], [-1.529, 9.998, -10.918], [-3.038, 2.944, -10.871], [0.028, 8.787, -10.711], [-0.007, 2.941, -10.712], [3.001, 2.985, -10.698], [-4.562, 5.858, -10.056], [1.506, 5.871, -10.068], [4.559, 5.863, -10.061], [-1.518, 5.815, -10.033], [3.031, 5.859, -9.019], [-3.041, 5.882, -9.004], [-0.003, 0.058, -9.0], [-0.002, 5.878, -8.994], [-3.041, 2.916, -8.903], [-0.015, 8.715, -8.823], [0.006, 2.914, -8.816], [3.035, 2.909, -8.81], [1.537, 8.75, -7.845], [-1.545, 2.94, -7.841], [-1.521, 8.755, -7.784], [1.513, 2.947, -7.783], [3.034, 5.772, -7.057], [-0.002, 11.566, -7.052], [-3.042, 5.754, -7.05], [-0.004, 5.758, -7.048], [-1.528, 4.553, -6.973], [-4.557, 4.551, -6.972], [4.551, 4.566, -6.95], [1.519, 4.566, -6.946], [1.523, 7.159, -6.874], [4.547, 7.157, -6.874], [-1.522, 7.149, -6.858], [-4.559, 7.146, -6.859], [-3.039, 5.967, -5.04], [-0.001, 0.161, -5.042], [-0.001, 5.969, -5.042], [3.037, 5.972, -5.037], [-3.038, 8.578, -4.931], [0.0, 2.77, -4.931], [0.0, 8.578, -4.931], [3.038, 8.578, -4.931], [-1.519, 7.369, -4.864], [1.519, 1.561, -4.864], [1.519, 7.369, -4.864], [-1.519, 1.561, -4.864], [-3.038, 4.38, -4.054], [0.0, 10.188, -4.054], [0.0, 4.38, -4.054], [3.038, 4.38, -4.054], [-1.519, 4.423, -3.02], [-4.557, 4.423, -3.02], [1.519, 4.423, -3.02], [4.557, 4.423, -3.02], [-1.519, 7.234, -2.931], [-4.557, 7.234, -2.931], [1.519, 7.234, -2.931], [4.557, 7.234, -2.931], [0.0, 7.276, -1.897], [-3.038, 7.276, -1.897], [3.038, 7.276, -1.897], [0.0, 1.469, -1.897], [-1.519, 4.288, -1.087], [1.519, 10.096, -1.087], [1.519, 4.288, -1.087], [-1.519, 10.096, -1.087], [0.0, 3.079, -1.02], [-3.038, 3.079, -1.02], [3.038, 3.079, -1.02], [0.0, 8.886, -1.02], [0.0, 5.69, -0.913], [-3.038, 5.69, -0.913], [3.038, 5.69, -0.913], [0.0, 11.498, -0.913], [-1.519, 4.504, 0.913], [-4.557, 4.504, 0.913], [1.519, 4.504, 0.913], [4.557, 4.504, 0.913], [-1.519, 7.116, 1.02], [-4.557, 7.116, 1.02], [1.519, 7.116, 1.02], [4.557, 7.116, 1.02], [0.0, 5.907, 1.087], [-3.038, 5.907, 1.087], [3.038, 5.907, 1.087], [0.0, 0.099, 1.087], [-1.519, 2.918, 1.897], [1.519, 8.726, 1.897], [1.519, 2.918, 1.897], [-1.519, 8.726, 1.897], [0.0, 2.961, 2.931], [-3.038, 2.961, 2.931], [3.038, 2.961, 2.931], [0.0, 8.769, 2.931], [0.0, 5.772, 3.02], [-3.038, 5.772, 3.02], [3.038, 5.772, 3.02], [0.0, 11.58, 3.02], [1.519, 5.814, 4.054], [-1.519, 5.814, 4.054], [4.557, 5.814, 4.054], [-4.557, 5.814, 4.054], [0.0, 2.826, 4.864], [3.038, 8.634, 4.864], [-3.038, 8.634, 4.864], [0.0, 8.634, 4.864], [1.519, 1.616, 4.931], [-1.519, 1.616, 4.931], [-1.519, 7.424, 4.931], [1.519, 7.424, 4.931], [1.52, 4.222, 5.037], [-1.518, 4.226, 5.042], [-1.518, 10.034, 5.041], [1.52, 10.035, 5.039], [-3.035, 3.048, 6.859], [0.004, 8.854, 6.858], [0.012, 3.037, 6.874], [3.035, 3.035, 6.874], [3.039, 5.629, 6.945], [0.008, 5.629, 6.949], [0.009, 11.448, 6.972], [-3.037, 5.643, 6.971], [4.562, 4.436, 7.047], [-4.552, 4.44, 7.049], [-1.516, 4.437, 7.052], [1.524, 4.422, 7.056], [3.046, 7.247, 7.782], [0.003, 7.248, 7.783], [0.027, 1.445, 7.84], [-3.055, 7.252, 7.844], [4.553, 7.28, 8.816], [1.524, 7.286, 8.809], [-1.502, 7.288, 8.822], [-4.554, 7.278, 8.902], [-1.516, 10.125, 8.993], [-1.514, 4.328, 8.999], [1.524, 10.12, 9.003], [1.528, 4.336, 9.018], [0.001, 10.188, 10.031], [-0.0, 4.331, 10.06], [3.053, 4.324, 10.067], [-3.032, 4.337, 10.054], [1.558, 7.209, 10.697], [4.566, 7.253, 10.711], [-1.544, 7.216, 10.71], [-4.555, 7.251, 10.87], [0.011, 6.004, 10.917], [3.055, 5.979, 10.934], [-0.035, 0.175, 10.948], [-3.011, 5.961, 10.942], [0.028, 8.542, 10.979], [-2.987, 8.511, 10.97], [3.033, 8.506, 10.962], [-0.042, 2.718, 10.969], [0.107, 8.71, 12.954], [4.348, 4.601, 13.54], [1.422, 1.57, 13.559], [-0.339, 6.171, 13.685], [2.682, 9.078, 13.618], [2.361, 6.438, 14.173], [-0.684, 3.531, 14.205], [-2.166, 7.989, 14.359], [0.78, 10.789, 14.437], [-2.667, 5.471, 15.046], [1.924, 3.891, 15.188], [4.96, 6.815, 15.202], [0.493, 8.244, 15.368], [-1.474, 10.044, 16.29], [-0.013, 5.568, 16.239], [-4.539, 7.09, 16.294], [3.138, 8.613, 16.169], [-0.355, 3.029, 17.094], [2.637, 5.989, 17.029], [1.2, 10.293, 17.19], [-1.867, 7.42, 17.081], [5.337, 6.254, 18.05], [2.329, 3.392, 17.976], [-2.212, 4.842, 17.946], [0.752, 7.674, 18.062], [-4.116, 6.564, 18.992], [-1.115, 9.446, 19.017], [3.433, 8.049, 18.879], [0.432, 5.051, 18.976], [1.542, 9.772, 19.874], [-1.497, 6.868, 19.875], [-0.01, 2.455, 19.91], [3.09, 5.473, 19.839], [-1.88, 4.29, 20.734], [1.12, 7.172, 20.758], [5.724, 5.686, 20.871], [2.648, 2.878, 20.774], [3.821, 7.482, 21.699], [0.751, 4.536, 21.774], [-3.749, 6.062, 21.688], [-0.787, 8.893, 21.806], [0.44, 1.939, 22.721], [3.43, 4.9, 22.655], [1.877, 9.251, 22.558], [-1.134, 6.314, 22.67]]}}], "notes_on_the_results": {"notes": ["the valence edge is the highest level on the k-mesh, without spin–orbit coupling, so the gap and the hole barrier may be a little over this method's converged values"]}, "run_times": ["structure search with the learned potential PET-MAD, 3 runs (212 to 222 atoms): 882 to 1,015 s each on 16 vCPUs (AMD EPYC).", "r²SCAN relaxation, 3 runs (212 to 222 atoms): 682 to 2,169 s each on 16 vCPUs (Intel Xeon).", "r²SCAN single point (212 atoms): 2,759 s on 16 vCPUs (Intel Xeon).", "r²SCAN single point, 2 runs (215 to 222 atoms): 258 to 311 s each on 60 vCPUs (AMD EPYC, Intel Xeon)."]}